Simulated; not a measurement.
{"formula": "AgAsO3", "space_group": "R-3", "property": "infrared spectrum", "method": {"name": "r²SCAN, from the harmonic vibrations at Γ and the Born charges", "program": "dft", "known_error": "In our tests of r²SCAN on 200 measured infrared and Raman lines of 41 crystals, half of the frequencies were within 1.6% and nine in ten within 7%, soft ones worst, but no intensity was compared with a measurement."}, "notes": ["By symmetry, the optical modes are 5Ag + 5Eg, seen in Raman spectra alone; and 4Au + 4Eu, seen in infrared spectra alone.", "Only a few kinds of bond are examined in naming a mode's motion, so it may also stretch others.", "The lines are at their harmonic, transverse frequencies. Stability away from Γ wasn't calculated. Intensities are areas, averaged over directions and for a mole of the formula as it's written. A relative one has the largest as 100, and is null where symmetry forbids the line. Brackets give the direction of the field that is absorbed. Only the main shares of the kinetic energy are given.", "The remaining notes are on the crystal's structure and ground state.", "r²SCAN puts Cu's and Ag's filled d levels too high, so such a compound's gap is typically 0.8 to 1.5 eV too narrow, and can close."], "caution": "The crystal's structure or ground state is in some doubt; see the notes after the results.", "values": {"infrared_active_lines": 8, "strongest_line_cm-1": 497, "its_intensity_km_per_mol": 1369, "total_intensity_km_per_mol": 3055, "highest_polar_longitudinal_frequency_cm-1": 737, "lines": [{"frequency_cm-1": 79, "symmetry": "Eu (⊥ c)", "relative_intensity": 4, "raman_active": false, "kinetic_energy": "Ag 53%, As 29%, O 18%"}, {"frequency_cm-1": 97, "symmetry": "Eg", "relative_intensity": null, "raman_active": true, "kinetic_energy": "Ag 100%"}, {"frequency_cm-1": 97, "symmetry": "Ag", "relative_intensity": null, "raman_active": true, "kinetic_energy": "Ag 99%"}, {"frequency_cm-1": 139, "symmetry": "Au (∥ c)", "relative_intensity": 6, "raman_active": false, "kinetic_energy": "Ag 50%, O 30%, As 20%"}, {"frequency_cm-1": 208, "symmetry": "Ag", "relative_intensity": null, "raman_active": true, "kinetic_energy": "As 96%"}, {"frequency_cm-1": 254, "symmetry": "Eg", "relative_intensity": null, "raman_active": true, "kinetic_energy": "O 100%"}, {"frequency_cm-1": 329, "symmetry": "Au (∥ c)", "relative_intensity": 0, "raman_active": false, "kinetic_energy": "O 90%"}, {"frequency_cm-1": 345, "symmetry": "Eu (⊥ c)", "relative_intensity": 55, "raman_active": false, "kinetic_energy": "O 80%, As 20%"}, {"frequency_cm-1": 351, "symmetry": "Ag", "relative_intensity": null, "raman_active": true, "kinetic_energy": "O 100%"}, {"frequency_cm-1": 393, "symmetry": "Eg", "relative_intensity": null, "raman_active": true, "kinetic_energy": "As 95%"}, {"frequency_cm-1": 489, "symmetry": "Eg", "relative_intensity": null, "raman_active": true, "kinetic_energy": "O 97%", "motion": "stretches As–O"}, {"frequency_cm-1": 497, "symmetry": "Eu (⊥ c)", "relative_intensity": 100, "raman_active": false, "kinetic_energy": "O 82%, As 18%", "motion": "stretches As–O"}, {"frequency_cm-1": 568, "symmetry": "Eu (⊥ c)", "relative_intensity": 9, "raman_active": false, "kinetic_energy": "O 100%", "motion": "stretches As–O"}, {"frequency_cm-1": 632, "symmetry": "Ag", "relative_intensity": null, "raman_active": true, "kinetic_energy": "O 97%", "motion": "stretches As–O"}, {"frequency_cm-1": 638, "symmetry": "Au (∥ c)", "relative_intensity": 48, "raman_active": false, "kinetic_energy": "O 61%, As 39%", "motion": "stretches As–O"}, {"frequency_cm-1": 686, "symmetry": "Au (∥ c)", "relative_intensity": 1, "raman_active": false, "kinetic_energy": "O 100%", "motion": "stretches As–O"}, {"frequency_cm-1": 714, "symmetry": "Ag", "relative_intensity": null, "raman_active": true, "kinetic_energy": "O 100%", "motion": "stretches As–O"}, {"frequency_cm-1": 725, "symmetry": "Eg", "relative_intensity": null, "raman_active": true, "kinetic_energy": "O 98%", "motion": "stretches As–O"}]}, "structure": {"cell": {"a": 4.899, "c": 17.199}, "sites": [["Ag", "6c", 0, 0, 0.1451], ["As", "6c", 0, 0, 0.3355], ["O", "18f", 0.0034, 0.3855, 0.9397]], "relaxed_in": "r²SCAN", "starting_structure": "a calculated one from the Materials Project"}, "ground_state": {"method": "r²SCAN", "program": "dft", "energy_above_hull_meV_per_atom": 0, "magnetic_order": "none"}, "notes_on_the_results": {"notes": ["The Born charges, as means over directions and each element's atoms, are 1.44 for Ag, 4.39 for As and −1.94 for O. A line's dipole needn't follow from the mean Born charges, since their principal values run from 1.22 to 1.88 for Ag, from 3.35 to 4.91 for As and from −2.57 to −1.28 for O.", "The remaining notes are on the crystal's structure and ground state.", "Learned potentials relaxed some other structures of this formula and put them higher, and DFT didn't calculate them, so one may still be lower."]}, "run_times": {"this_property": ["r²SCAN DFPT Γ-point phonons, permittivity and Born charges with their ground state (10 atoms, 196 k-points, further k-points of its own for the field's response): 34 s on 16 vCPUs (AMD EPYC)."]}}